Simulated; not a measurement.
{"formula": "Cu2SnSiAs4", "space_group": "I-4", "property": "plasma frequency and Fermi velocity", "method": {"name": "r²SCAN", "program": "The DFT code and BoltzTraP2 26.3.1", "known_error": "In our tests on 28 metals, its plasma frequencies missed the measured ones by 13% in the median and were mostly too high, most of all in the magnets Fe and FeSn, at 1.7 and 2.6 times the measured."}, "notes": ["BoltzTraP2 interpolated the bands from 476 irreducible k-points. The sums over the Fermi surface are at 300 K, without spin–orbit coupling. The plasma frequency is Drude's, unscreened. All electrons are taken to have one mean free path λ, which isn't calculated. Correlations that make electrons heavier are left out."], "structure": {"cell": {"a": 5.628, "c": 11.114}, "sites": [["Cu", "2a", 0, 0, 0], ["Cu", "2c", 0, 0.5, 0.25], ["Sn", "2b", 0, 0, 0.5], ["Si", "2d", 0, 0.5, 0.75], ["As", "8g", 0.2274, 0.2284, 0.1349]], "relaxed_in": "r²SCAN", "starting_structure": "a calculated one from the Open Quantum Materials Database"}, "values": {"plasma_frequency_eV": 3.74, "rms_fermi_velocity_1e5_m_per_s": 4.74, "resistivity_times_mean_free_path_1e-16_ohm_m2": 19.1, "lowest_plasma_frequency_eV": 3.65, "highest_plasma_frequency_eV": 3.91, "resistivity_times_mean_free_path_along_best_axis_1e-16_ohm_m2": 18.3, "resistivity_times_mean_free_path_along_worst_axis_1e-16_ohm_m2": 19.4}, "ground_state": {"method": "r²SCAN", "program": "dft", "energy_above_hull_meV_per_atom": 46, "magnetic_order": "none"}, "notes_on_the_results": {"notes": ["The plasma frequency is 3.65 eV in the ab plane and 3.91 along c, with a root mean square of 3.74. On their own k-mesh, these sums have 0.52 states per eV and atom at the Fermi level.", "The resistivity times λ is 19.4 × 10⁻¹⁶ Ω m² in the ab plane and 18.3 along c, with a harmonic mean of 19.1."]}, "run_times": {"this_property": ["r²SCAN single point with band energies (8 atoms, 245 k-points, bands at 67 k-points): 17 s on 4 vCPUs (AMD EPYC).", "r²SCAN single point with band energies, 4 runs (8 atoms, 245 k-points): from 14 s (bands at 168 k-points) to 25 s (bands at 476 k-points) on 16 vCPUs (AMD EPYC), summing to 82 s.", "BoltzTraP2, band interpolation and Boltzmann transport, 3 runs (8 atoms): from 5 s (3 bands, 67 irreducible k-points) to 6 s (4 bands, 476 irreducible k-points) on 4 vCPUs (AMD EPYC), summing to 16 s.", "Together these used 24 vCPU-minutes."]}}